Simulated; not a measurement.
{"formula": "MgSe2O5", "space_group": "Pbcn", "property": "point defect", "of": {"defect": "interstitial O"}, "method": {"name": "HSE06 supercell at one k-point, with the atoms held where r²SCAN left them after a search in PBEsol, and corrected for its size", "program": "VASP 6.6.1, with our DFT code for the band gap and the permittivities, and pydefect 0.10.1 for the correction", "known_error": "This sort of defect wasn't checked systematically, but donors' levels deeper than 0.1 eV were 0.3 eV from measured ones on average, and anion vacancies' 0.5 eV; it binds localised holes less deeply than our study in r²SCAN, by up to 2 eV in the widest gaps."}, "notes": ["Charges from 0 to −2 were calculated, in a supercell of 128 atoms whose images lie 12.4 Å apart. There, at one mean-value k-point, away from Γ, VASP relaxed nine defect structures with PBEsol, and then, with r²SCAN, the best at each charge that the defect held. A relaxation stops, often at its first step in the second functional, once it is predicted to gain under 4 meV more in the first or 8 meV in the second, and that gain is counted. One that runs out of steps may have up to 50 meV left. The size correction (after Kumagai and Oba) uses a static permittivity of 6.8 to 11.4 by axis.", "Only its likeliest places were calculated, so a lower one may have been missed. Only the nearest neighbours are listed, so longer bonds may be left out.", "The remaining notes are on the crystal's structure and ground state.", "The gap in r²SCAN is typically 20 to 30% too narrow, by our tests."], "caution": "Some of these results are doubtful; see the notes after them.", "values": {"host_band_gap_eV": 4.4, "stable_charges": [0, -2], "further_charges_may_be_stable": true, "transition_levels": [{"charges": "0/-2", "above_valence_band_eV": 2.35, "below_conduction_band_eV": 2.05}]}, "structure": {"cell": {"a": 6.825, "b": 10.39, "c": 6.044}, "sites": [["Mg", "4c", 0, 0.0601, 0.25], ["Se", "8d", 0.1329, 0.3456, 0.0304], ["O", "4c", 0, 0.4315, 0.25], ["O", "8d", 0.1576, 0.0679, 0.5477], ["O", "8d", 0.1912, 0.2086, 0.1572]], "relaxed_in": "r²SCAN", "starting_structure": "a calculated one from the Materials Project"}, "ground_state": {"method": "r²SCAN", "program": "our DFT code", "energy_above_hull_meV_per_atom": 0, "magnetic_order": "none"}, "notes_on_the_results": {"notes": ["VASP then ran HSE06 on four of the defect's structures and on the perfect cell, with the atoms held. Those are the states that were stable in r²SCAN or might become so, and the hybrid hasn't tested any other charge. The valence-band top is the perfect cell's highest level, moved by r²SCAN's step from its k-point to the true top, and the gap of 4.4 eV is HSE06's by our DFT code.", "As the Fermi level rises through the gap, the defect's charge goes from 0 to −2. (0/−2) lies 2.35 eV above the valence-band top and 2.05 eV below the conduction-band bottom. It takes more than one electron at once (negative U), and there the charge −1 lies 0.29 eV higher. No positive state was found to be stable in the gap.", "Counting from the valence-band top, the study from r²SCAN's energies, in the same gap, has (0/−1) unsettled at 1.99 eV; (−1/−2) at 2.44 eV. That study's energy at a charge of −1 isn't plain r²SCAN's, whose self-interaction tends to spread a carrier. The trapped hole's energy is taken from its orbital, as calculated in the same structure without that carrier.", "At a charge of −2, it has 1 Se at 1.62 Å, and 2 O atoms have moved 0.7 to 0.8 Å away from it. At a charge of 0, it has 1 O at 1.46 Å, and one O atom has moved 0.8 Å away from it.", "At a charge of 0, HSE06 leaves a force of 1.1 eV/Å, net of any in the perfect cell, on an atom, so that state might gain up to some tenths of an eV by relaxing. With self-interaction taken out, the study in r²SCAN traps a hole 2.44 eV from the valence-band top, at a charge of −1. Methods can differ by half an eV or more on such a carrier, even on one structure.", "No run was made at a positive charge, since the search stops where PBEsol shows no level of the defect's own for more holes, so such a state isn't ruled out.", "HSE06 often makes so wide a gap too narrow, by a few tenths of an eV or, in the widest, by over 2 eV, so levels may lie further from one edge or both than is given, and one just inside the true gap may be missed."]}, "run_times": {"this_property": ["Our DFT code, r²SCAN single point (32 atoms, 24 k-points): 16 s on 4 vCPUs (AMD EPYC).", "Our DFT code, HSE06 single point with band energies (32 atoms, 18 k-points, bands at 1 k-point): 92 s on 16 vCPUs (AMD EPYC).", "Our DFT code, r²SCAN single point with band energies (32 atoms, 75 k-points, bands at 4 k-points): 11 s on 16 vCPUs (AMD EPYC).", "Our DFT code, r²SCAN DFPT Γ-point phonons, permittivity and Born charges with their ground state (32 atoms, 24 k-points, further k-points of its own for the field's response): 2.1 min on 16 vCPUs (AMD EPYC).", "pydefect, finite-size charge corrections, 14 runs: 2 to 4 s each on 4 vCPUs (AMD EPYC), summing to 36 s.", "Its runs, timed or not, include those on the perfect crystal, and the semilocal search for the defect's structures."]}}